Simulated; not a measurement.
{"formula": "Sr2Zn2O2SeS", "space_group": "P3m1", "property": "Seebeck coefficient against doping and temperature", "of": {"carriers": "holes"}, "method": {"name": "Boltzmann equation at a constant relaxation time, on HSE06's bands with spin–orbit coupling, as our own script fitted them to its levels and r²SCAN's", "program": "The DFT code and BoltzTraP2 26.3.1", "known_error": "In our only tests with gaps over 1 eV in r²SCAN, on three oxides and TiCoSb, whose gaps reach 2.2 eV, it fell short of all 14 measured coefficients, typically by a third. Our checks add no k-points between the lines that a note describes, so a value can occasionally be off by several times what they show, above all where many bands cross near an edge, as in a supercell."}, "notes": ["Each mass is that of one parabolic band with as many holes and the same conductivity or Seebeck coefficient.", "While one sign of carrier conducts, the coefficient depends on how the relaxation time changes with energy, and not on its length. The second set of values has scattering in proportion to the density of states, which in doped crystals missed measurements by more, nearly always falling short, and sometimes had the wrong sign.", "Doping only moves the Fermi level in the static crystal's bands, which is crude at 10²¹ per cm³. Phonon drag and polarons are left out, and whether the crystal can be so doped or so heated isn't calculated.", "The remaining notes are on the crystal's structure and ground state.", "The gap in r²SCAN is typically 20 to 30% too narrow, by our tests."], "caution": "Some of these results are doubtful; see the notes after them.", "values": {"net_doping_per_cm3": [1e+18, 1e+19, 1e+20, 1e+21], "seebeck_coefficient_microvolt_per_K": {"300 K": [455, 258, 77, 38], "600 K": [532, 335, 152, 67], "900 K": [596, 399, 214, 88]}, "seebeck_coefficient_with_scattering_by_density_of_states_microvolt_per_K": {"300 K": [434, 236, 46, 28], "600 K": [494, 296, 104, 44], "900 K": [541, 343, 153, 53]}, "seebeck_coefficient_by_axis_microvolt_per_K": {"a": {"300 K": [455, 258, 77, 38], "600 K": [532, 335, 152, 67], "900 K": [596, 399, 214, 88]}, "c": {"300 K": [null, null, null, null], "600 K": [null, null, null, null], "900 K": [null, null, null, null]}}, "conductivity_over_relaxation_time_1e18_per_ohm_m_s": {"300 K": [0.05, 0.49, 3.8, 23], "600 K": [0.038, 0.37, 3.2, 22], "900 K": [0.031, 0.31, 2.8, 22]}, "conductivity_over_relaxation_time_by_axis_1e18_per_ohm_m_s": {"a": {"300 K": [0.075, 0.73, 5.7, 34], "600 K": [0.057, 0.56, 4.7, 34], "900 K": [0.046, 0.46, 4.2, 33]}, "c": {"300 K": [null, null, null, null], "600 K": [null, null, null, null], "900 K": [null, null, null, null]}}, "fermi_level_below_the_valence_band_top_eV": {"300 K": [-0.08, -0.02, 0.08, 0.35], "600 K": [-0.22, -0.1, 0.05, 0.34], "900 K": [-0.37, -0.19, 0.0, 0.33]}, "conductivity_mass_in_electron_masses": {"300 K": [0.56, 0.58, 0.74, 1.2], "600 K": [0.75, 0.76, 0.89, 1.3], "900 K": [0.91, 0.92, 1.0, 1.3]}, "seebeck_mass_in_electron_masses": {"300 K": [0.74, 0.72, 0.57, 1.3], "600 K": [0.68, 0.67, 0.67, 1.1], "900 K": [0.74, 0.74, 0.78, 1.0]}, "highest_power_factor_over_relaxation_time_1e10_W_per_m_K2_s": {"300 K": 3.8, "600 K": 10, "900 K": 18}, "doping_at_that_power_factor_per_cm3": {"300 K": 3e+19, "600 K": 8e+20, "900 K": 7e+20}, "seebeck_coefficient_at_that_power_factor_microvolt_per_K": {"300 K": 177, "600 K": 77, "900 K": 107}, "with_a_coefficient_of_at_least_100_microvolt_per_K": {"highest_power_factor_over_relaxation_time_1e10_W_per_m_K2_s": {"600 K": 7.6}, "doping_at_that_power_factor_per_cm3": {"600 K": 3e+20}, "seebeck_coefficient_at_that_power_factor_microvolt_per_K": {"600 K": 100}}, "gap_of_these_bands_eV": 2.97}, "structure": {"cell": {"a": 3.968, "c": 11.684}, "sites": [["Sr", "1a", 0, 0, 0], ["Sr", "1b", "1/3", "2/3", 0.4887], ["Zn", "1c", "2/3", "1/3", 0.2643], ["Zn", "1c", "2/3", "1/3", 0.7754], ["O", "1c", "2/3", "1/3", 0.4257], ["O", "1c", "2/3", "1/3", 0.9369], ["Se", "1a", 0, 0, 0.6931], ["S", "1b", "1/3", "2/3", 0.1945]], "relaxed_in": "r²SCAN", "starting_structure": "a calculated one from the Open Quantum Materials Database"}, "ground_state": {"method": "r²SCAN", "program": "dft", "energy_above_hull_meV_per_atom": 3, "magnetic_order": "none"}, "notes_on_the_results": {"notes": ["The bands are r²SCAN's, corrected by a fit to HSE06's own levels at 44 k-points. Near the edges the fit misses a point that is left out of it by about 1 meV, on average.", "The bands have a gap of 2.97 eV, against a gap of 2.42 eV in r²SCAN with spin–orbit coupling.", "Within 0.3 eV of their top, the valence bands have maxima at Γ (one valley) and at Γ (one valley, 0.24 eV lower).", "The sums count the calculated bands' states within 1.2 eV of the band edges, with BoltzTraP2's limit on the Fermi function's argument (fd._FD_XMAX) set to 60. For the second set, our script finds the mean squared velocity at each energy in bins of 0.005 meV, on up to eight randomly shifted k-meshes.", "BoltzTraP2 interpolated the bands from 222 k-points that symmetry leaves distinct, and misses further points near the edges by about 1 meV. The crystal's lattice planes lie up to 11.7 Å apart, so each k-point near a band edge was put on a line of 16 across the zone, at right angles to those planes. As a check, the sums were repeated with lines of half as many, and with a Fourier series that is smoother from one line to the next, each time with other random shifts. That changes the given tables of Seebeck coefficients and conductivities by 5% or less, with a coefficient's size taken as at least 86 μV/K and at most 500. The values along an axis are null wherever it conducts under 2% as well as the best, since the fit's errors of a few meV can exceed the bands' own dispersion along it.", "The values without an axis are for grains of all orientations side by side. It can conduct under 5% as well along c as it does at best, so the coefficient there is of little use.", "The highest power factor is sought among the dopings of 10¹⁷ to 10²¹ per cm³ that give the coefficient the carriers' own sign, and leave the Fermi level within 0.5 eV of the gap. At 600 K its coefficient is under 100 μV/K in size, so the carriers' own conduction of heat would leave a poor thermoelectric."]}, "run_times": {"this_property": ["r²SCAN+SOC single point with band energies, 3 runs (8 atoms, 72 k-points): from 12 s (bands at 24 k-points) to 15 s (bands at 38 k-points) on 16 vCPUs (AMD EPYC), summing to 41 s.", "r²SCAN+SOC single point with band energies, 2 runs (8 atoms, 72 k-points): 18 s (bands at 5 k-points) and 20 s (bands at 7 k-points) on 4 vCPUs (AMD EPYC).", "Gaussian-process model of a hybrid's correction to the bands, 3 runs: 1 to 2 s each on 4 vCPUs (AMD EPYC), summing to 4 s.", "HSE06+SOC single point with band energies, 2 runs (8 atoms, 36 k-points, light settings): 2.2 min (bands at 16 k-points) and 2.9 min (bands at 21 k-points) on 16 vCPUs (AMD EPYC).", "r²SCAN+SOC single point with band energies (8 atoms, 72 k-points, bands at 148 k-points): 4.5 min on 16 vCPUs (Intel Xeon).", "BoltzTraP2, band interpolation and Boltzmann transport, 3 runs (8 atoms, 14 bands): from 27 s (222 irreducible k-points) to 32 s (126 irreducible k-points) on 4 vCPUs (AMD EPYC), summing to 91 s.", "BoltzTraP2, band interpolation and search for valleys (8 atoms, 14 bands, 80 irreducible k-points): 4 s on 4 vCPUs (AMD EPYC).", "Together these used 2.9 vCPU-hours."]}}